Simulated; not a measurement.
{"formula": "Ir2Zn3Sn2", "space_group": "P6_3/mmc", "property": "orbital make-up of the electronic states", "method": {"name": "r²SCAN, with Löwdin's projections of the states", "program": "our DFT code", "known_error": "In our tests on 61 crystals, our DFT code and VASP agreed within 0.05 eV on a centre and 1 point on a share nine times in ten, but another choice of orbitals often changes a share by 10 to 60% of itself, and typically moves a centre by 0.1 eV, or by 0.3 for an early metal's d and 0.7 for a metal's p."}, "notes": ["Our DFT code projects the states on free atoms' orbitals, made orthogonal by Löwdin's method, and our own script averages over energy, so counts and shares are approximate.", "A shell's centre is the mean energy of the middle 80% of its filled states, over all its element's atoms, and its marks are the means around their 10% and 90% points. Its count includes its share of the bonds, so a formally empty shell has one too.", "In our tests against measurement (in arXiv:1505.05245 and arXiv:2007.11150), r²SCAN put the d states of Zn and Cd 1.6 to 3.2 eV too high.", "Energies are from the Fermi level, and states are counted down to −12 eV, or −17 for Zn 3d, Sn 5s and Sn 5p. A shell may have gaps between its marks, so its centre is a mean and needn't be a level. Weight in a distant band can pull a mark far out, and the centre too.", "Densities of states are of both spins, and are converged to about 5%, except beside narrow peaks and in dips. Those at the Fermi level are averaged over about 0.1 eV, so beside a steep edge they take in its tail.", "The rest of the states lies in shells that aren't named, such as most elements' outer s, or in no orbital, as between the atoms. Most metals' empty p shells aren't projected on, so their neighbours' counts and shares take in part of that weight.", "These states are calculated without spin–orbit coupling, which would split Ir 5d and Sn 5p."], "values": {"filled_shells": {"Ir 5d": {"electrons_per_atom": 8.4, "centre_eV": -2.69, "lower_mark_eV": -5.2, "upper_mark_eV": -1.2}, "Zn 3d": {"electrons_per_atom": 10.0, "centre_eV": -7.45, "lower_mark_eV": -8.0, "upper_mark_eV": -6.8}, "Sn 5s": {"electrons_per_atom": 1.5, "centre_eV": -7.78, "lower_mark_eV": -10.0, "upper_mark_eV": -3.1}, "Sn 5p": {"electrons_per_atom": 2.8, "centre_eV": -3.63, "lower_mark_eV": -7.5, "upper_mark_eV": -0.6}}, "states_at_the_fermi_level_per_eV_per_atom": 0.41, "mean_states_per_eV_per_atom_in_ranges_from_the_fermi_level": {"−1.5 to 0 eV": 0.43, "−0.3 to 0 eV": 0.43, "0 to 0.3 eV": 0.39, "0 to 1.5 eV": 0.29}, "shares_at_the_fermi_level_percent": {"Ir 5d": 34, "Sn 5p": 34, "Sn 5s": 5, "Zn 3d": 1, "the rest": 26}, "states_at_the_fermi_level_per_eV_per_atom_of_its_element": {"Ir 5d": 0.49, "Zn 3d": 0.013, "Sn 5s": 0.075, "Sn 5p": 0.49}}, "structure": {"cell": {"a": 4.288, "c": 15.52}, "sites": [["Ir", "2a", 0, 0, 0], ["Ir", "2c", "1/3", "2/3", 0.25], ["Zn", "2d", "1/3", "2/3", 0.75], ["Zn", "4e", 0, 0, 0.1682], ["Sn", "4f", "1/3", "2/3", 0.0731]], "relaxed_in": "r²SCAN", "starting_structure": "a calculated one, made by putting other elements into a structure from the Materials Project or the Crystallography Open Database and relaxing it with the learned potential PET-OMat"}, "ground_state": {"method": "r²SCAN", "program": "our DFT code", "energy_above_hull_meV_per_atom": 7, "magnetic_order": "none"}, "notes_on_the_results": {"notes": ["Within 1.5 eV of the Fermi level the density of states, per eV and atom and averaged over about 0.1 eV, is highest (0.58) at the lower end of that range. Within 1.5 eV of the Fermi level it is lowest (0.15) at the upper end of that range."]}, "run_times": {"this_property": ["Our DFT code, r²SCAN single point with density of states (14 atoms, 300 k-points, 1,620-point k-mesh for the density of states): 22 s on 16 vCPUs (AMD EPYC)."]}}